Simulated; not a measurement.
{"property": "XPS core-level shifts at a defect", "host": "Hf₀.₅Zr₀.₅O₂ in hafnia's polar orthorhombic form, with Hf and Zr in alternate (001) planes", "formula": "HfZrO4", "space_group": "Pc", "defect": "Sr on a site of Hf", "symbol": "Sr_Hf(0)", "charge": 0, "series": ["Core-level shifts of Sr in Hf₀.₅Zr₀.₅O₂ in hafnia's polar orthorhombic form, with Hf and Zr in alternate (001) planes", "Core-level shifts of the host's atoms around a guest on a site of Hf in Hf₀.₅Zr₀.₅O₂ in hafnia's polar orthorhombic form, with Hf and Zr in alternate (001) planes"], "method": "Every value is calculated by DFT, and not measured, in the plane-wave PAW program VASP 6.6.1. The cell has 144 sites, on a lattice from r²SCAN in our DFT code, with one mean-value k-point, a cutoff of 410 eV and the PAW files Hf_sv_GW, O, Sr_sv and Zr_sv. The start is the lowest state of this charge in an earlier search of many sites, shapes and spins, in r²SCAN and HSE06. Its relaxation is in the meta-GGA r²SCAN, as a closed shell. That state's bonds, charges and core levels are used to choose at most three atoms, within 5.5 Å of the defect. On that structure, r²SCAN, the screened hybrid HSE06 and the GGA PBEsol give each one's binding energy as the difference of two total energies (ΔSCF), without and with a whole core hole. Its electron leaves the cell, the valence electrons relax, and the atoms and the other core electrons are held. The hole has no spin, and there is no spin–orbit coupling. Such an energy holds a constant of the PAW file, so only its shift is given, from a reference in the same supercell. Our own code aligns each cell with the perfect one by its far atoms' core levels, and takes out the potential of a charged defect's images, as Kumagai and Oba's point charges (Phys. Rev. B 89, 195205) in the crystal's calculated static permittivity. Bader charges are from critic2, with the smooth valence density summed in the whole density's basins, so they can differ from all-electron ones. The warm-ups start from neutral atoms' density, which in a charged cell draws a harmless warning from VASP's mixer (BRMIX).", "definitions": "A positive shift is to a higher binding energy. It's that between two peaks of one sample, with one Fermi level, in the limit of few defects. A defect that moves the Fermi level also moves all the peaks together, which isn't counted. A charged defect's own potential is counted, with no screening by free carriers or by a nearby defect of the other sign. The initial-state part is from the Kohn–Sham core level in the ground state, and the screening part is the rest, which is negative where the electrons screen the hole better than at the reference. The final state is the one that an SCF with a closed shell reached, and there are no satellites, widths or intensities. Few atoms lie beside a dilute defect, so a shift doesn't show that its peak could be seen. A small v is a vacancy.", "lab_check": "This method missed its lab check, whose mark was a mean miss of 25%. On 36 shifts of a host's atom with one or two known bonds changed, r²SCAN's mean miss was 0.63 eV, or 56% of the measured shifts' mean size (59% in HSE06 and 52% in PBEsol). Of the 34 that were measured at 0.3 eV or more, it gave 33 the right sign and 1 almost no shift, but it gave the smaller shift of Si–H in silicon the wrong sign. All are lines of O, C, Si, Ge or As, so no metal's line was checked, and none was measured at a lone defect in a bulk crystal. They are of the same bond at a surface, at an interface or in a film, where its strain, screening and charge differ. Our shift was too large in 13 of the 14 where our defect was charged (mostly O–H), and too small in 15 of the 22 where it was neutral. On 6 shifts between two forms of a guest, mostly in heavily doped or implanted samples, r²SCAN's mean miss was 2.55 eV (89%), with every sign right. Most of that miss is from two shifts in SiO₂ between forms of opposite charge, which it made about 2.5 times too large.", "known_error": "In our tests in r²SCAN, a cell about twice as large moved 35 shifts at 16 charged defects by a mean 0.02 eV (1.5% of their mean size) and at most 0.08, and 12 shifts at 6 neutral ones by a mean 0.04 eV (6%) and at most 0.15, at a deep defect in silicon. A cutoff of 600 eV with harder PAW files for the light elements moved 20 shifts by a mean 0.01 eV (0.7%). Like atoms' core levels in the perfect cells differ by up to 0.04 eV, and mostly by under 0.01, so a shift of under 0.1 eV means little. Searching 61 defects again, with three times the random moves, found a lower state at 7 of their 183 stable charges (4%).", "notes": ["In our tests on a few gas molecules, this PAW file for Hf, with its frozen core, made Hf 4f shifts from the HfO₂ molecule's line about 0.3 eV (19%) larger than all-electron ΔSCF's in PySCF."], "lines": [{"line": "Sr 3d", "atom": "Sr1", "which": "the defect's own Sr", "neighbours_in_r²SCAN": "8 O at 2.34 to 2.88 Å", "Bader_charge_in_r²SCAN_e": 1.61, "against": "the line of Sr_Hf(-2) in the same crystal", "shift_eV": {"r²SCAN": 1.26, "HSE06": 1.3, "PBEsol": 1.2}, "agreement_between_methods": "The three methods agree on the sign. They span 0.10 eV, or 8% of their mean size.", "parts_in_r²SCAN_eV": {"initial_state": 1.24, "screening": 0.02}, "alignment_and_images_included_in_r²SCAN_eV": 0.26, "reference_sites_in_r²SCAN": [{"neighbours": "8 O at 2.26 to 3.09 Å", "Bader_charge_e": 1.58}]}, {"line": "O 1s", "atom": "O8", "which": "the O whose bonds the defect changes most, or one of several such, which is on or near a site of its own, 2.6 Å from the nearest part of the defect", "neighbours_in_r²SCAN": "1 O at 1.49 Å, 1 Hf at 2.13 Å, 1 Zr at 2.19 Å and 1 Sr at 2.61 Å", "Bader_charge_in_r²SCAN_e": -0.74, "against": "the line of O on the same kind of site in the perfect crystal", "note": "With the hole the lowest empty level lies only 0.09 eV in r²SCAN and 0.06 eV in PBEsol above the highest filled one, at this k-point, and the far atoms feel only part of the charge that they do of a hole in the perfect crystal (68% in PBEsol). So some charge may have fallen towards that hole, or another final state may lie close by, and this shift is less sure.", "shift_eV": {"r²SCAN": 3.09, "HSE06": 3.38, "PBEsol": 2.88}, "shift_from_the_mean_line_of_all_its_sites_eV": {"r²SCAN": 2.87, "HSE06": 3.14, "PBEsol": 2.65}, "agreement_between_methods": "The three methods agree on the sign. They span 0.50 eV, or 16% of their mean size.", "parts_in_r²SCAN_eV": {"initial_state": 3.11, "screening": -0.02}, "alignment_and_images_included_in_r²SCAN_eV": -0.06, "reference_sites_in_r²SCAN": [{"share": 0.25, "neighbours": "2 Hf at 2.12 to 2.24 Å and 2 Zr at 2.15 to 2.26 Å", "Bader_charge_e": -1.34, "shift_from_the_mean_eV": 0.21}, {"share": 0.25, "neighbours": "2 Hf at 2.13 to 2.25 Å and 2 Zr at 2.13 to 2.26 Å", "Bader_charge_e": -1.34, "shift_from_the_mean_eV": 0.23}, {"is_this_atom's": true, "share": 0.25, "neighbours": "2 Hf at 2.04 to 2.13 Å and 1 Zr at 2.17 Å", "Bader_charge_e": -1.32, "shift_from_the_mean_eV": -0.22}, {"share": 0.25, "neighbours": "2 Zr at 2.04 to 2.16 Å and 1 Hf at 2.13 Å", "Bader_charge_e": -1.32, "shift_from_the_mean_eV": -0.22}]}, {"line": "Hf 4f", "atom": "Hf17", "which": "the Hf whose bonds the defect changes most, or one of several such, which is on or near a site of its own, 3.7 Å from the nearest part of the defect", "neighbours_in_r²SCAN": "8 O at 1.99 to 2.58 Å", "Bader_charge_in_r²SCAN_e": 2.63, "against": "the line of Hf in the perfect crystal", "shift_eV": {"r²SCAN": 0.14, "HSE06": 0.17, "PBEsol": 0.11}, "agreement_between_methods": "The three methods agree on the sign. They span 0.06 eV, or 43% of their mean size.", "parts_in_r²SCAN_eV": {"initial_state": 0.14, "screening": 0.0}, "alignment_and_images_included_in_r²SCAN_eV": -0.06, "reference_sites_in_r²SCAN": [{"neighbours": "7 O at 2.04 to 2.25 Å", "Bader_charge_e": 2.66}]}], "structure_in_r²SCAN": {"shape": "One Sr lies 0.30 Å from a 7-fold site of Hf, with 8 O at 2.34 to 2.88 Å. Of the host's other atoms, these have drawn together: O–O from 2.54 to 1.49 Å and Hf–O from 3.28 to 2.35 Å.", "largest_force_eV_per_Å": 0.03, "triplet_above_the_closed_shell_at_this_structure_and_k_point_eV": 3.43, "nearest_and_most_shifted_atoms": {"columns": "atom, x, y and z (Å from the defect's middle), Bader charge (e), and initial-state shift (eV; Hf 4f, O 1s, Sr 3d and Zr 3d) from its own site in the perfect crystal, or for one of the defect's own atoms from its reference", "rows": ["Sr1 0.000 0.000 0.000 +1.61 +1.24", "O2 -1.363 -1.334 1.353 -1.32 -0.45", "O3 1.994 0.920 -0.872 -1.32 -0.46", "O4 0.756 0.822 2.152 -1.30 -0.50", "O5 -1.532 -1.340 -1.359 -1.33 -0.33", "O6 1.337 -1.694 -1.319 -1.34 -0.58", "O7 1.433 -1.634 1.341 -1.32 -0.42", "O8 -1.049 2.259 -0.797 -0.74 +3.11", "O9 -1.815 1.344 1.794 -1.33 +0.34", "O10 0.674 0.739 -3.257 -1.31 +0.13", "O11 -3.300 0.686 -0.779 -1.32 +0.17", "Zr12 2.485 -0.237 -2.525 +2.68 -0.24", "Zr13 2.452 -0.232 2.565 +2.66 -0.28", "Zr14 -0.136 -2.570 -2.501 +2.67 -0.12", "Hf15 -2.477 -2.598 0.000 +2.66 -0.12", "Zr16 -0.158 -2.581 2.527 +2.67 -0.12", "Hf17 -2.856 2.283 0.326 +2.63 +0.14", "O18 -1.304 3.672 -1.189 -0.75 +2.74", "O19 -4.365 0.978 1.571 -1.37 +0.46"]}, "references": {"Sr_Hf(-2)": "One Sr lies on a 7-fold site of Hf, with 8 O at 2.26 to 3.09 Å."}, "primitive_cell_Å": ["0.0000 5.0511 0.0000", "-0.0077 0.0000 5.0781", "5.2654 0.0000 -0.0080"], "supercell_matrix": [[-2, 1, -1], [1, -2, -1], [-1, -2, 1]], "nearest_image_Å": 12.5}, "run_times": ["r²SCAN relaxation in VASP, with core levels and a triplet's single point, 2 runs (144 atoms): 1,385 to 1,416 s each on 16 vCPUs (AMD EPYC).", "r²SCAN relaxation of the perfect cell in VASP, with core levels (144 atoms): 748 s on 16 vCPUs (AMD EPYC).", "r²SCAN single point in VASP, and its Bader charges in critic2, 3 runs (144 atoms): 196 to 243 s each on 16 vCPUs (AMD EPYC).", "r²SCAN single points without a core hole and with each, in VASP, from a semilocal warm-up, 4 runs (144 atoms): 310 to 1,437 s each on 16 vCPUs (AMD EPYC, Intel Xeon).", "HSE06 single point without a core hole, in VASP, from a semilocal warm-up, 3 runs (144 atoms): 1,276 to 1,634 s each on 16 vCPUs (AMD EPYC).", "HSE06 single point with a core hole, in VASP, from a semilocal warm-up, 9 runs (144 atoms): 953 to 1,498 s each on 16 vCPUs (AMD EPYC, Intel Xeon).", "PBEsol single points without a core hole and with each, in VASP, from a semilocal warm-up, 4 runs (144 atoms): 208 to 459 s each on 16 vCPUs (AMD EPYC).", "PBEsol single point without a core hole, in VASP, from a semilocal warm-up (144 atoms): 122 s on 16 vCPUs (AMD EPYC)."]}